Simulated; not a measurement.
{"formula": "Ba2RhZnN", "space_group": "P2_1/m", "property": "relaxed structure and formation energy", "method": {"name": "r²SCAN+rVV10", "program": "dft"}, "notes": ["A learned potential took the relaxation's first steps, and DFT finished it. No distortion of lower symmetry was looked for, except any that an order of spins or orbitals brings, so the crystal may be unstable against one.", "The hull is built from a list of measured and predicted phases of these elements, in the same method. Most of those were relaxed by a learned potential and then loosely by DFT, which in a few left the potential's cell as it was.", "In our tests the cohesive energies of 22 transition metals missed by 0.4 eV per atom on average, and a compound carries its elements' errors in proportion.", "A label such as Ba1 counts that element's sites, in the structure's order.", "The formation energy is relative to bcc Ba, fcc Rh, hcp Zn and N₂ molecules.", "Our list of phases has no other structure of this formula, so none was compared."], "caution": "Some of these results are doubtful; see the notes after them.", "values": {"formation_energy_eV_per_atom": -0.465, "energy_above_hull_meV_per_atom": 92, "cohesive_energy_eV_per_atom": 3.82, "band_gap_eV": 0.0, "states_at_fermi_level_per_eV_per_atom": 0.21, "unenhanced_sommerfeld_coefficient_mJ_per_K2_per_mol_of_atoms": 0.49, "density_g_per_cm3": 5.89, "volume_Å3_per_atom": 25.77, "magnetic_order": "none", "dimensions_of_bonding": 3, "is_polar": false, "nearest_neighbours_Å": {"Rh–N": 1.91, "Rh–Zn": 2.43, "Ba–N": 2.7}, "neighbours": {"Ba1": "2 N at 2.84 Å (96° apart), 3 Rh (1 at 3.32 and 2 at 3.37 Å) and 4 Zn (3 at 3.53 and 1 at 3.61 Å)", "Ba2": "3 N (1 at 2.70 and 2 at 2.87 Å), 3 Rh (2 at 3.38 and 1 at 3.44 Å) and 3 Zn (1 at 3.55 and 2 at 3.59 Å)", "Rh": "1 N at 1.91 Å, 2 Zn at 2.43 Å and 6 Ba at 3.32 to 3.44 Å", "Zn": "2 Rh at 2.43 Å (120° apart) and 7 Ba at 3.53 to 3.61 Å", "N": "1 Rh at 1.91 Å and 5 Ba (1 at 2.70, 2 at 2.84 and 2 at 2.87 Å) [NRhBa₅ octahedron, angles 85 to 96°]"}, "shortest_distances_of_other_pairs_Å": {"Ba–Ba": 3.85}, "lowest_mixture_of_other_formulas": [{"formula": "Ba2N", "space_group": "R-3m", "share_of_atoms": 0.465, "formation_energy_eV_per_atom": -0.637, "structure_is_from": "the Materials Project"}, {"formula": "Rh3Zn4", "space_group": "R-3", "share_of_atoms": 0.315, "formation_energy_eV_per_atom": -0.449, "structure_is_from": "Alexandria"}, {"formula": "Ba5Rh3N3", "space_group": "P-62m", "share_of_atoms": 0.165, "formation_energy_eV_per_atom": -0.585, "structure_is_by_analogy": true}, {"formula": "Ba3Rh4Zn4", "space_group": "I-43m", "share_of_atoms": 0.055, "formation_energy_eV_per_atom": -0.399, "structure_is_from": "OQMD"}], "energy_above_that_mixture_meV_per_atom": 92}, "structure": {"cell": {"a": 7.012, "b": 4.209, "c": 9.41, "beta": 111.88}, "sites": [["Ba", "2e", 0.2099, 0.25, 0.3776], ["Ba", "2e", 0.2167, 0.25, 0.97], ["Rh", "2e", 0.51, 0.25, 0.7467], ["Zn", "2e", 0.6767, 0.25, 0.3002], ["N", "2e", 0.8037, 0.25, 0.8283]], "relaxed_in": "r²SCAN+rVV10", "before_relaxation": {"source": "a calculated one from the Alexandria database", "space_group": "P2_1/m", "cell": {"a": 7.112, "b": 4.321, "c": 9.532, "beta": 111.63}, "sites": [["Ba", "2e", 0.213, 0.25, 0.3787], ["Ba", "2e", 0.2167, 0.25, 0.9692], ["Rh", "2e", 0.5135, 0.25, 0.7478], ["Zn", "2e", 0.673, 0.25, 0.2994], ["N", "2e", 0.8042, 0.25, 0.8289]]}}, "notes_on_the_results": {"notes": ["The states at the Fermi level are averaged over about 0.1 eV. Its bands overlap so little that this average may be what gives it most of them, so they and the Sommerfeld coefficient are only rough.", "Through its 2 N, Ba1 shares an edge with 1 Ba, and corners with 6 Ba (Ba–N–Ba 95 to 176°). Through its 3 N, Ba2 shares edges with 3 Ba, and corners with 6 Ba (Ba–N–Ba 94 to 176°). That count leaves out Rh and Zn.", "No lower state came from starting with parallel or opposed spins.", "It has no gap, as the valence and conduction bands overlap, by at least 0.11 eV."], "on_the_method": {"known_error": "On compounds with a large volume per atom in our tests, it missed measured formation enthalpies by 0.06 eV per atom and volumes by 1.7% on average. Its competing phases and elements may have used any of our builds. Put on one zero, their energies agreed within 0.13 meV per atom in nine of ten, but about one magnetic run in fifty ended in another state."}}, "run_times": {"relaxation_and_ground_state": ["The learned potential PET-MAD, first guess at the structure, which DFT may not use (10 atoms): 13 s on 4 vCPUs (AMD EPYC).", "r²SCAN+rVV10 single point, 2 runs (10 atoms): 21 s (120 k-points, light settings) and 46 s (36 k-points, spin-polarised) on 4 vCPUs (Intel Xeon).", "r²SCAN+rVV10 single point, 11 runs: from 9 s (20 atoms, 60 k-points, spin-polarised, light settings) to 45 s (20 atoms, 75 k-points, spin-polarised, light settings) on 16 vCPUs, summing to 3.2 min.", "r²SCAN+rVV10 relaxation (10 atoms, 80 k-points, 6 steps): 14 s on 16 vCPUs (Intel Xeon).", "r²SCAN+rVV10 single point with band energies, 3 runs (10 atoms, 192 k-points): from 15 s (bands at 39 k-points) to 24 s (bands at 30 k-points) on 16 vCPUs (Intel Xeon), summing to 60 s.", "Together these used 76 vCPU-minutes."]}}